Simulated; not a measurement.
{"formula": "BaWO4", "space_group": "I4_1/a", "property": "point defect", "of": {"defect": "interstitial W"}, "method": {"name": "r²SCAN supercell at one k-point, searched from several starting structures in PBEsol, corrected for its size, and set against HSE06's band edges", "program": "VASP 6.6.1, with our DFT code for the band edges and the permittivity, and pydefect 0.10.1 for the correction", "known_error": "This sort of defect wasn't checked systematically, but donors' levels deeper than 0.1 eV were 0.4 eV from measured ones on average, and anion vacancies' 0.6 eV; formation energies were 0.5 eV off for Schottky and Frenkel pairs, nearly all in halides, and a like calculation of neutral oxygen vacancies was 0.8 eV off."}, "notes": ["Charges from +6 to −2 were calculated, in a supercell of 60 atoms whose images lie 10.9 Å apart. There, at one mean-value k-point, away from Γ, VASP relaxed 21 defect structures with PBEsol, and then, with r²SCAN, the best at each charge that the defect held. A relaxation stops, often at its first step in the second functional, once it is predicted to gain under 4 meV more in the first or 8 meV in the second, and that gain is counted. One that runs out of steps may have up to 50 meV left. The size correction (after Kumagai and Oba) uses a static permittivity of 7.6 to 9.2 by axis.", "The band edges are HSE06's, by our DFT code, 6.3 eV apart. Aligned by the mean electrostatic potential, HSE06's valence-band top lies 0.71 eV below r²SCAN's, and its conduction-band bottom 0.42 eV above r²SCAN's, whose gap is 5.19 eV with the supercell's settings. These values leave out spin–orbit coupling, which narrows the ground state's gap by 0.05 eV. Unless it is said below, a deep level stays put while those edges move, so its depth changes by that edge's shift.", "Each charge's spin was chosen in PBEsol, at a k-point that splits degenerate levels, so a higher one may be the true one. Only its likeliest places were calculated, so a lower one may have been missed. Only the nearest neighbours are listed, so longer bonds may be left out.", "The remaining notes are on the crystal's structure and ground state.", "In a wide-gap oxide of Ti, V, Nb, Ta, Mo or W, the gap in r²SCAN is typically 0 to 15% below the measured edge of absorption, by our tests."], "caution": "Some of these results are doubtful; see the notes after them.", "values": {"stable_charges": null, "transition_levels": null, "formation_energy_with_fermi_level_at_valence_band_top_eV": null, "formation_energy_with_fermi_level_in_mid_gap_eV": null}, "structure": {"origin_choice": 2, "cell": {"a": 5.643, "c": 12.684}, "sites": [["Ba", "4a", 0, 0.25, 0.125], ["W", "4b", 0, 0.25, 0.625], ["O", "16f", 0.125, 0.0196, 0.7036]], "relaxed_in": "r²SCAN", "starting_structure": "a calculated one from the Materials Project"}, "ground_state": {"method": "r²SCAN", "program": "our DFT code", "energy_above_hull_meV_per_atom": 0, "magnetic_order": "none"}, "notes_on_the_results": {"notes": ["The defect's levels aren't settled, since at a charge of +6, +5 and +4 the whole cell rearranged. Started from the same rearrangement, the perfect supercell gains nothing that matters in PBEsol, so the rearrangement is the defect's own, and reaches too far for this cell.", "The study goes on without counting those runs of the defect, so none of the numbers below is settled. That leaves no calculated state at a charge of +6 and +5, though one there may be stable. It may lie far lower, so any formation energy below may be far too high, and any charge beyond those that were calculated is a guess. As the Fermi level rises through the gap, the defect's charge goes from +4 to +3, then +2, then +1, then 0, then −1, then −2. (+4/+3) lies 1.78 eV above the valence-band top and 4.53 eV below the conduction-band bottom. (+3/+2) lies 2.81 eV above the valence-band top and 3.51 eV below the conduction-band bottom. (+2/+1) lies 3.72 eV above the valence-band top and 2.60 eV below the conduction-band bottom. (+1/0) lies 4.23 eV above the valence-band top and 2.09 eV below the conduction-band bottom. (0/−1) lies 5.51 eV above the valence-band top and 0.80 eV below the conduction-band bottom. (−1/−2) lies 5.88 eV above the valence-band top and 0.44 eV below the conduction-band bottom.", "At a charge of +4, it has 6 O at 1.98 to 2.02 Å, and 2 O atoms have moved 1.0 Å towards it. At a charge of +3, with one unpaired electron and 74% of the atoms' spin on one W, it has 6 O at 1.95 to 2.15 Å, and 3 O atoms have moved 0.7 to 0.9 Å towards it. At a charge of +2, it has 6 O at 1.97 to 2.24 Å, and 3 O atoms have moved 0.7 to 0.9 Å towards it. At a charge of +1, with one unpaired electron and 70% of the atoms' spin on one W, it has 6 O at 2.09 to 2.19 Å and 1 W at 2.54 Å. At a charge of 0, it has 6 O at 2.11 to 2.22 Å and 1 W at 2.52 Å.", "Formation energy, not settled: 3.58 eV with the Fermi level in mid-gap (−7.33 eV at the valence-band top and 3.96 eV at the conduction-band bottom), under the conditions of growth that favour the defect most, with a chemical potential, counted from the element at 0 K, of 0.00 eV for W, in equilibrium with elemental W. Under the conditions that favour it least, it costs 7.60 eV more. Where the energy is below zero, the defect would form until it had moved the Fermi level.", "At a charge of +3 the defect can capture an electron from the conduction-band bottom, which frees 3.51 eV. Its luminescence isn't settled, since its levels aren't, so these numbers are only for information. The atoms then move, by 4.6 amu^½ Å in mass-weighted distance, and give 1.05 eV to phonons, so the emission peaks at 2.46 eV. Of that relaxation, 0.39 eV is the correction for the cell's size, mostly for the ions' polarisation beyond it. The motion and its forces are only those within the cell. By the forces that set off that motion, the phonons' mean energy is 47 meV, and so the Huang–Rhys factor is 23. That makes the band 0.52 eV wide at half its height in the cold, and 0.62 eV at 300 K. The two states' parabolas cross 1.4 eV up, which is the classical barrier to capture without light. Any error in HSE06's gap passes into these energies.", "At a charge of +6, +5 and +4 at least one starting structure didn't settle, or rearranged the whole cell, and is left out. Where W has a partly filled d or f shell, its levels are less sure, since r²SCAN misplaces such a shell.", "These further numbers aren't settled. States at a charge of +6, +5 and +4 aren't counted, since the whole cell rearranged. If they are counted, then by r²SCAN's own states, at +6, +5, +4, +3, +2, +1, 0, −1 and −2, (+6/+4) lies 1.59 eV above the valence-band top, (+4/+3) lies 2.12 eV above the valence-band top and the uncounted state at a charge of +5 misses being stable by 0.20 eV."]}, "run_times": {"this_property": ["Our DFT code, r²SCAN single point (12 atoms, 4×4×4 k-mesh): 6 s on 4 vCPUs (AMD EPYC).", "Our DFT code, HSE06 single point with band energies (12 atoms, 32 k-points, bands at 3 k-points): 44 s on 16 vCPUs (AMD EPYC).", "Our DFT code, r²SCAN single point with band energies (12 atoms, 5×5×5 k-mesh, bands at 4 k-points): 7 s on 4 vCPUs (AMD EPYC).", "Our DFT code, r²SCAN DFPT Γ-point phonons, permittivity and Born charges with their ground state (12 atoms, 4×4×4 k-mesh, further k-points of its own for the field's response): 21 s on 16 vCPUs (AMD EPYC).", "pydefect, finite-size charge corrections, 29 runs: 2 to 3 s each on 4 vCPUs (AMD EPYC), summing to 76 s.", "Its runs, timed or not, include those on the perfect crystal, and any on an element, but not those behind its hull of competing phases."]}}